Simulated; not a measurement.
{"formula": "CsMnSbCl6", "space_group": "P312", "property": "magnetic ordering temperature, exchange couplings and magnons", "method": {"name": "r²SCAN+U+rVV10 (U = 1.7 eV on Mn) fit to collinear orders' energies, with a classical Monte Carlo", "program": "The DFT code and UppASD 6.0.2", "known_error": "On oxides and fluorides with a U it was mostly too low, and came within a quarter of the measured ordering temperature for 7 of 9 in our first test but only 1 of 11 in a second, where it gave 0.1 to 2 times the measured one, and it was far too high for a ferromagnetic iodide."}, "notes": ["These values belong to the calculated collinear order, which may well not be the real one, and another order would have others.", "The couplings are from the energies of collinear orders, with the relaxed crystal held. 10 runs were made, in cells of up to 36 atoms. The k-meshes have 12 to 32 points.", "The model leaves out anisotropy, which can hold a collinear order against a small gain.", "The Curie–Weiss temperature is much rougher than an ordering temperature, and can have the wrong sign where couplings compete.", "A coupling's neighbours are the number of such pairs that an atom of its first site has, on average.", "With the same couplings, quantum spins S would have mean-field and Curie–Weiss temperatures (S + 1)/S times as large as these classical ones.", "With a U the couplings and magnons may still be too strong. Classical spins order too low, which can hide that in the temperature.", "The values leave out spin–orbit coupling.", "The remaining notes are on the crystal's structure and ground state.", "In our tests on five chlorides and bromides, the gap in r²SCAN with a U was up to 1.5 eV too narrow.", "With spin–orbit coupling a gap in r²SCAN+U+rVV10 is usually too narrow, so it needn't be nearer the real one than the gap without.", "r²SCAN+U+rVV10 can choose the wrong magnetic order, or give one to a crystal that really has none."], "caution": "Some of these results are doubtful; see the notes after them.", "structure": {"cell": {"a": 6.751, "c": 7.649}, "sites": [["Cs", "1a", 0, 0, 0], ["Mn", "1d", "1/3", "2/3", 0.5], ["Sb", "1f", "2/3", "1/3", 0.5], ["Cl", "6l", 0.0131, 0.3785, 0.6952]], "relaxed_in": "r²SCAN+U+rVV10 (U = 1.7 eV on Mn)", "starting_structure": "a calculated one from the Alexandria database"}, "values": {"curie_temperature_K": null, "mean_field_temperature_K": null, "curie_weiss_temperature_K": -1.6, "model_keeps_the_order": false, "magnon_bandwidth_meV": null, "mean_spins_with_what_they_induce_μB": {"Mn": 5.0}, "chief_couplings": [{"pair": "Mn–Mn", "distance_Å": 6.75, "neighbours": 6, "J_meV": -0.07}, {"pair": "Mn–Mn", "distance_Å": 7.65, "neighbours": 2, "J_meV": -0.01}]}, "ground_state": {"method": "r²SCAN+U+rVV10", "program": "dft", "energy_above_hull_meV_per_atom": 59, "magnetic_order": "ferromagnetic", "kind_of_order_is_decided_in_this_method": false}, "notes_on_the_results": {"notes": ["They are fitted to E = −Σ J e·e over pairs of unit vectors, so a positive J favours parallel spins. There are 2 couplings, out to 7.6 Å, which take in those of longer bonds. The fit misses the energies by 0.01 meV per spin, where those energies span 0.28 meV per spin. One of the orders lies 0.27 meV per spin below the calculated order.", "All of one atom's couplings add up to: Mn −0.40 meV.", "Cooled in UppASD, the model ends in a spiral with a period of about 8.4 Å, 0.31 meV per spin below this order. In that state the Mn–Mn pairs at 6.75 Å that are parallel in this order have a mean cosine of −0.50, and the Mn–Mn pairs at 7.65 Å that are parallel in this order have a mean cosine of −1.00.", "In a classical Monte Carlo (UppASD) the cooled state orders at 0.36 K, against 0.81 K in mean field. Since that state isn't the collinear order that was calculated, neither of its temperatures is given as a value.", "The remaining notes are on the crystal's structure and ground state.", "The magnetic order is undecided, since the lowest states are too close to rank with confidence.", "The gap depends on the order: in r²SCAN+U+rVV10 and on the same k-points, another state, with opposed spins and no net moment, has a gap that is 0.06 eV wider."]}, "run_times": {"this_property": ["r²SCAN+U+rVV10 single point, 10 runs (spin-polarised): from 6 s (18 atoms, 18 k-points) to 39 s (36 atoms, 12 k-points) on 16 vCPUs, summing to 3.2 min.", "UppASD, classical Heisenberg Monte Carlo temperature scan with the model's ground state (1 spin and 4 couplings per cell, supercells of some thousands of spins): 20 s on 16 vCPUs (Intel Xeon).", "Together these used 56 vCPU-minutes."]}}